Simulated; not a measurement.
{"formula": "Ce4CIBr4", "space_group": "C2/m", "property": "band gap", "method": {"name": "HSE06, without phonons or spin–orbit coupling", "program": "dft", "known_error": "In our tests HSE06 left no gap in two magnets that are measured to have one of about 1 eV or more."}, "notes": ["The calculation keeps the crystal's symmetry, so it could miss a gap that needs orbitals or charges to order, or atoms to pair.", "The remaining notes are on the crystal's structure and ground state.", "r²SCAN+U can choose the wrong magnetic order, or give one to a crystal that really has none."], "caution": "Some of these results are doubtful; see the notes after them.", "structure": {"cell": {"a": 18.342, "b": 4.042, "c": 8.823, "beta": 105.05}, "sites": [["Ce", "4i", 0.1436, 0, 0.0766], ["Ce", "4i", 0.5003, 0, 0.1968], ["C", "2a", 0, 0, 0], ["I", "2c", 0, 0, 0.5], ["Br", "4i", 0.3288, 0, 0.1645], ["Br", "4i", 0.3311, 0, 0.662]], "relaxed_in": "r²SCAN+U (U = 1 eV on Ce)", "starting_structure": "a calculated one from the Open Quantum Materials Database"}, "values": {"band_gap_eV": 0.0, "sizes_of_the_largest_moments_within_atomic_spheres_μB": {"Ce": 1.07}}, "ground_state": {"method": "r²SCAN+U", "program": "dft", "energy_above_hull_meV_per_atom": 0, "band_gap_eV": 0.0, "band_gap_with_spin_orbit_eV": 0.0, "magnetic_order": "ferrimagnetic", "kind_of_order_is_decided_in_this_method": false}, "notes_on_the_results": {"notes": ["It isn't counted as a half-metal in HSE06: the majority spin has a gap of 0.32 eV, but the Fermi level lies at or beyond its lower edge.", "HSE06's state is the lower of two that were found with the d or f orbitals filled differently, by 12 meV per atom.", "HSE06's run for the gap ends with other moments than the ground state's: the net moment per formula unit goes from 1.80 to 2.99 μB.", "The remaining notes are on the crystal's structure and ground state.", "The magnetic order is undecided, since the lowest states are too close to rank with confidence.", "In its magnetic order, a distortion shifts atoms by up to 0.02 Å, which is averaged out in the structure that is given.", "The crystal comes out as a metal with its U, which suits insulators: a U favours moments, and an order of charges or orbitals that would open a gap can be missed."]}, "run_times": {"this_property": ["HSE06 single point with band energies (10 atoms, 60 k-points, bands at 8 k-points, spin-polarised): 2.9 h on 16 vCPUs (Intel Xeon).", "HSE06 single point with band energies (10 atoms, 60 k-points, bands at 8 k-points, spin-polarised): 19 min on 32 vCPUs (Intel Xeon).", "PBEsol+U single point, 2 runs (10 atoms, 10 k-points, spin-polarised): 47 s to 2.7 min each on 4 vCPUs (Intel Xeon).", "PBEsol+U search for the lowest filling of the orbitals (10 atoms, 10 k-points, spin-polarised, light settings): 5.6 min on 4 vCPUs (Intel Xeon).", "Together these used 57 vCPU-hours."]}}